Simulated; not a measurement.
{"material": "amorphous SiO₂/largely crystalline HfO₂ with an oxide layer of 75% Li and 25% Ga", "family": "dipole layers between amorphous silica and largely crystalline hafnia", "design": {"dopant": "Li", "codopant": "Ga", "share": 25}, "added_cations_1e14_per_cm2": {"Ga": 1.81, "Li": 5.44}, "method": "Learned potentials made this structure. NEP89 quenched the two films, and PET-MAD relaxed them, and then, with every mass set to 25 u, melted the middle of the stack at 5000 K, held it at 3200 K for 4.5 ps, cooled it to 1400 K in 9 ps and then to 100 K, and relaxed it. r²SCAN at 500 eV (PAW, Γ point, dipole correction) then relaxed it for up to 12 steps, towards 0.12 eV/Å. Atoms tagged 0 stayed where the potentials put them, and those tagged 2 moved as one body. The undoped stacks' and crystalline oxides' values were calculated beforehand in the DFT code, with the same PAW files. A threshold shift is the vacuum step of a blank, which is the same stack with a layer of HfO₂, less this stack's.", "check_against_measurements": "This method missed its check: for six elements, differences between mean shifts were 0.32 V off, where 0.25 was allowed and predicting no change gives 0.44. That supports a large change's direction, and not its size. The other quantities are unchecked. No measured shift was compared for Ga. No measured shift was compared for Li.", "limits": "There is no silicon channel, gate metal or fixed charge, and the layer was put at the interface by hand. The potentials have no explicit long-range electrostatics. PET-MAD's energies favour large dipoles more than r²SCAN's do, so it probably exaggerates differences between layers. The slab's free faces can set its gap. The melt's height is fixed by an assumed volume for each oxide, which the added thickness mostly repeats.", "note": "This is one small glass. Its step scatters from glass to glass by 0.6 to 1.2 V, depending on the layer, so only the mean of many is a prediction. A state's shares are as the DFT code divides it among the atoms, and another division would give other shares.", "zero_of_the_shifts": "The blank only adds HfO₂ to HfO₂, which should shift nothing, yet its vacuum step lies 0.26 ± 0.05 V from that of the stack with no layer, for an unknown cause. So the zero of these shifts is unsure by about that much, and those from the blank were mostly more negative than the measured ones.", "threshold_shift_of_all_cells_V": {"mean": -0.715, "standard_error": 0.075, "cells": 126, "mean_from_the_stack_with_no_layer": -0.449}, "r2SCAN": {"vacuum_step_hafnia_less_silica_eV": -0.718, "slab_gap_eV": 4.076, "highest_filled_state_shares": {"Si": 0.0, "O": 0.96, "Hf": 0.04, "Li": 0.0, "Ga": 0.0}, "lowest_empty_state_shares": {"Si": 0.01, "O": 0.51, "Hf": 0.43, "Li": 0.04, "Ga": 0.01}, "threshold_shift_V": -0.701, "largest_force_left_eV_per_angstrom": 0.062, "dopants": {"Ga": {"effective_coordination_number": 4.59, "oxygen_bond_angstrom": 1.904, "share_of_its_oxygens_on_Si": 0.6, "share_of_its_oxygens_on_Hf": 0.6}, "Li": {"effective_coordination_number": 2.79, "oxygen_bond_angstrom": 2.001, "share_of_its_oxygens_on_Si": 0.65, "share_of_its_oxygens_on_Hf": 0.59}}, "Si_O_Si_bridges": 40, "oxygens_on_one_Si": 17, "O_O_bonds": 0}, "structure_from_the_learned_potentials": {"cell_angstrom": [10.5, 10.5, 28.0], "elements": "Si O O Si Si Si Si O O Si Si O Si O O O O O O Si O O Si O O O O Si O Si O Si O O O O O O Si O O O Si O Si O Si Si O Si O Si Si O O Si O O O O O O O Si O Si O O O O O O O O O Hf Hf Hf O O O Hf O Hf O Hf O Hf Hf Hf O O O Hf O O Hf Hf O O Hf Hf O O O Hf O O Hf O O Hf O O O O O Hf Hf O O Hf O O Hf O O Hf Hf O O O O O O O O O O O Hf O O O O Li O Li O Li Li O Ga Li O O Li Ga", "tags": "00011000001101010111011001100101111101110100111110001101111001001010101012121222221222212211211211212121112211121121212211221222211121121121112211111111111111", "positions_angstrom": [[0.76, 0.581, 6.009], [4.452, 4.374, 8.174], [8.65, 3.185, 6.898], [5.382, 2.209, 13.564], [9.781, 3.694, 10.566], [4.683, 7.5, 6.708], [5.706, 1.906, 6.101], [0.191, 9.733, 6.715], [2.17, 0.05, 5.356], [8.631, 1.666, 6.308], [7.335, 7.212, 11.021], [6.17, 6.529, 11.889], [9.533, 9.768, 7.858], [10.103, 8.923, 14.593], [4.379, 6.017, 6.095], [0.247, 2.39, 10.576], [1.183, 1.844, 6.934], [2.815, 3.663, 10.859], [0.032, 4.927, 11.385], [7.931, 1.775, 12.072], [5.341, 3.475, 5.836], [5.653, 10.052, 9.342], [4.671, 6.152, 11.443], [3.704, 10.429, 7.611], [3.813, 7.754, 8.064], [2.534, 1.436, 12.079], [0.441, 3.535, 16.244], [9.352, 4.511, 7.501], [2.787, 3.875, 6.198], [10.204, 6.474, 11.792], [4.206, 8.718, 5.718], [9.927, 8.734, 16.211], [10.27, 9.89, 9.312], [6.998, 2.018, 13.407], [5.048, 3.47, 14.505], [7.037, 0.935, 11.01], [7.197, 1.58, 5.558], [7.268, 8.827, 11.099], [3.334, 4.507, 9.432], [8.598, 6.677, 11.922], [8.646, 0.603, 7.551], [4.689, 5.001, 10.354], [1.56, 3.396, 7.145], [2.054, 3.38, 8.69], [3.095, 7.434, 9.446], [0.444, 2.171, 13.812], [0.721, 9.076, 10.369], [3.585, 2.301, 11.189], [2.093, 8.701, 9.611], [7.62, 7.162, 7.857], [9.89, 1.242, 5.315], [4.726, 0.668, 8.641], [6.226, 10.044, 10.87], [4.921, 2.528, 12.029], [8.622, 8.436, 7.854], [1.284, 3.035, 14.867], [7.328, 6.819, 9.439], [3.857, 1.47, 9.787], [0.342, 6.637, 13.258], [9.582, 4.357, 9.098], [0.354, 4.46, 6.866], [4.132, 7.488, 10.676], [4.675, 0.869, 5.381], [4.265, 4.461, 6.55], [9.187, 0.869, 12.523], [3.661, 10.243, 5.986], [2.452, 5.931, 9.385], [8.454, 5.859, 7.272], [0.105, 7.63, 10.746], [5.608, 1.663, 7.718], [8.434, 3.185, 11.36], [6.298, 7.531, 6.97], [4.856, 4.932, 19.117], [6.549, 1.578, 22.682], [3.182, 7.095, 15.173], [5.111, 1.577, 21.157], [4.863, 3.234, 17.931], [10.366, 5.073, 21.152], [6.223, 10.326, 20.87], [8.994, 5.071, 22.621], [3.697, 6.833, 20.677], [10.361, 1.577, 21.154], [1.01, 5.343, 18.504], [5.108, 8.578, 21.162], [3.695, 10.33, 20.674], [7.696, 10.326, 22.254], [8.955, 3.317, 20.669], [3.002, 5.66, 18.624], [7.699, 6.825, 22.255], [7.7, 3.322, 22.252], [0.008, 1.498, 18.963], [6.486, 8.865, 18.931], [3.738, 8.582, 22.634], [10.355, 5.519, 16.86], [6.376, 6.741, 17.573], [8.949, 6.827, 20.67], [8.01, 7.558, 18.675], [3.188, 10.057, 12.684], [1.297, 8.578, 22.682], [2.472, 8.243, 12.618], [2.446, 6.827, 22.259], [7.185, 5.354, 16.382], [6.232, 3.325, 20.861], [7.898, 0.806, 18.022], [2.463, 9.818, 14.61], [1.449, 2.07, 17.651], [0.983, 3.325, 20.862], [6.555, 5.073, 22.682], [3.641, 0.431, 15.908], [5.734, 6.158, 15.172], [4.976, 9.436, 16.55], [2.448, 3.325, 22.256], [4.498, 0.897, 14.036], [9.741, 8.665, 19.047], [0.975, 6.827, 20.868], [4.958, 9.937, 11.856], [0.973, 10.328, 20.868], [4.692, 7.427, 16.619], [2.444, 10.328, 22.258], [8.99, 8.577, 22.625], [5.302, 1.62, 19.099], [1.564, 7.942, 14.304], [3.739, 1.578, 22.631], [3.704, 3.324, 20.673], [3.978, 5.155, 14.649], [6.224, 6.828, 20.871], [1.302, 5.074, 22.682], [10.36, 8.578, 21.154], [5.115, 5.074, 21.158], [3.874, 5.142, 16.79], [5.112, 1.549, 16.673], [0.48, 7.398, 16.328], [8.946, 10.328, 20.668], [2.268, 2.001, 15.676], [8.725, 5.688, 17.973], [6.55, 8.576, 22.685], [6.739, 3.71, 17.34], [3.345, 7.5, 18.05], [1.297, 1.58, 22.683], [2.585, 0.448, 17.678], [6.106, 0.127, 18.023], [2.808, 3.302, 18.197], [3.743, 5.076, 22.627], [8.989, 1.572, 22.627], [8.893, 5.483, 15.376], [2.544, 9.905, 19.187], [2.095, 4.285, 14.264], [7.916, 2.868, 18.864], [1.035, 10.11, 11.59], [2.043, 4.766, 12.318], [9.032, 6.876, 14.07], [10.309, 10.18, 16.842], [9.473, 10.474, 18.53], [9.724, 0.347, 14.302], [3.8, 5.71, 12.729], [8.485, 8.231, 16.765], [1.445, 1.729, 9.263], [0.456, 1.364, 12.099]]}, "structure_after_r2SCAN": {"cell_angstrom": [10.5, 10.5, 28.0], "elements": "Si O O Si Si Si Si O O Si Si O Si O O O O O O Si O O Si O O O O Si O Si O Si O O O O O O Si O O O Si O Si O Si Si O Si O Si Si O O Si O O O O O O O Si O Si O O O O O O O O O Hf Hf Hf O O O Hf O Hf O Hf O Hf Hf Hf O O O Hf O O Hf Hf O O Hf Hf O O O Hf O O Hf O O Hf O O O O O Hf Hf O O Hf O O Hf O O Hf Hf O O O O O O O O O O O Hf O O O O Li O Li O Li Li O Ga Li O O Li Ga", "tags": "00011000001101010111011001100101111101110100111110001101111001001010101012121222221222212211211211212121112211121121212211221222211121121121112211111111111111", "positions_angstrom": [[0.76, 0.581, 6.009], [4.452, 4.374, 8.174], [8.65, 3.185, 6.898], [5.389, 2.169, 13.567], [9.783, 3.692, 10.566], [4.683, 7.5, 6.708], [5.706, 1.906, 6.101], [0.191, 9.733, 6.715], [2.17, 0.05, 5.356], [8.631, 1.666, 6.308], [7.324, 7.204, 11.018], [6.153, 6.533, 11.885], [9.533, 9.768, 7.858], [10.144, 8.905, 14.642], [4.379, 6.017, 6.095], [0.258, 2.394, 10.581], [1.183, 1.844, 6.934], [2.816, 3.65, 10.857], [0.022, 4.925, 11.388], [7.938, 1.759, 12.062], [5.341, 3.475, 5.836], [5.657, 10.051, 9.33], [4.651, 6.141, 11.456], [3.704, 10.429, 7.611], [3.813, 7.754, 8.064], [2.538, 1.433, 12.094], [0.466, 3.475, 16.28], [9.352, 4.511, 7.501], [2.787, 3.875, 6.198], [10.195, 6.471, 11.806], [4.206, 8.718, 5.718], [9.972, 8.701, 16.262], [10.257, 9.883, 9.316], [7.006, 1.987, 13.398], [5.054, 3.416, 14.523], [7.043, 0.922, 11.002], [7.197, 1.58, 5.558], [7.256, 8.817, 11.094], [3.33, 4.5, 9.43], [8.587, 6.665, 11.918], [8.646, 0.603, 7.551], [4.676, 4.999, 10.356], [1.56, 3.396, 7.145], [2.054, 3.38, 8.69], [3.079, 7.42, 9.435], [0.47, 2.115, 13.839], [0.714, 9.069, 10.37], [3.586, 2.29, 11.192], [2.066, 8.677, 9.588], [7.62, 7.162, 7.857], [9.89, 1.242, 5.315], [4.726, 0.668, 8.641], [6.22, 10.037, 10.861], [4.917, 2.507, 12.039], [8.622, 8.436, 7.854], [1.304, 2.979, 14.905], [7.322, 6.812, 9.435], [3.853, 1.465, 9.785], [0.345, 6.628, 13.267], [9.582, 4.357, 9.098], [0.354, 4.46, 6.866], [4.094, 7.47, 10.684], [4.675, 0.869, 5.381], [4.265, 4.461, 6.55], [9.197, 0.859, 12.509], [3.661, 10.243, 5.986], [2.439, 5.918, 9.358], [8.454, 5.859, 7.272], [0.095, 7.631, 10.765], [5.608, 1.663, 7.718], [8.436, 3.173, 11.353], [6.298, 7.531, 6.97], [4.883, 4.866, 19.158], [6.567, 1.541, 22.738], [3.205, 7.043, 15.199], [5.129, 1.54, 21.212], [4.902, 3.175, 17.962], [10.384, 5.036, 21.208], [6.241, 10.289, 20.925], [9.012, 5.034, 22.676], [3.715, 6.796, 20.733], [10.379, 1.54, 21.209], [1.042, 5.288, 18.519], [5.126, 8.541, 21.218], [3.713, 10.293, 20.73], [7.714, 10.288, 22.31], [8.973, 3.28, 20.725], [3.042, 5.582, 18.653], [7.717, 6.788, 22.31], [7.718, 3.285, 22.308], [0.038, 1.457, 19.01], [6.499, 8.816, 18.985], [3.756, 8.545, 22.69], [10.385, 5.472, 16.893], [6.408, 6.699, 17.598], [8.967, 6.79, 20.726], [8.032, 7.515, 18.715], [3.186, 10.045, 12.704], [1.315, 8.54, 22.737], [2.483, 8.23, 12.638], [2.464, 6.79, 22.315], [7.222, 5.309, 16.417], [6.25, 3.288, 20.917], [7.92, 0.741, 18.075], [2.494, 9.775, 14.636], [1.482, 2.009, 17.68], [1.001, 3.288, 20.917], [6.573, 5.036, 22.738], [3.68, 0.379, 15.941], [5.76, 6.097, 15.206], [4.997, 9.377, 16.582], [2.466, 3.288, 22.311], [4.526, 0.85, 14.048], [9.755, 8.624, 19.101], [0.993, 6.79, 20.924], [4.942, 9.934, 11.831], [0.991, 10.291, 20.924], [4.722, 7.375, 16.648], [2.462, 10.291, 22.314], [9.008, 8.54, 22.68], [5.355, 1.584, 19.144], [1.599, 7.912, 14.332], [3.757, 1.54, 22.686], [3.722, 3.286, 20.729], [4.002, 5.109, 14.677], [6.242, 6.791, 20.927], [1.32, 5.037, 22.737], [10.378, 8.541, 21.21], [5.133, 5.037, 21.213], [3.887, 5.068, 16.813], [5.15, 1.49, 16.709], [0.507, 7.355, 16.364], [8.964, 10.291, 20.723], [2.293, 1.939, 15.7], [8.76, 5.651, 18.006], [6.568, 8.539, 22.74], [6.773, 3.668, 17.371], [3.395, 7.423, 18.087], [1.315, 1.543, 22.739], [2.637, 0.4, 17.708], [6.126, 0.077, 18.067], [2.841, 3.228, 18.236], [3.761, 5.039, 22.682], [9.007, 1.535, 22.683], [8.933, 5.443, 15.411], [2.557, 9.878, 19.242], [2.112, 4.234, 14.299], [7.972, 2.8, 18.895], [1.051, 10.102, 11.584], [2.045, 4.731, 12.358], [9.064, 6.841, 14.126], [10.366, 10.135, 16.909], [9.504, 10.427, 18.585], [9.726, 0.31, 14.296], [3.805, 5.68, 12.752], [8.521, 8.208, 16.811], [1.468, 1.739, 9.281], [0.463, 1.358, 12.103]]}, "run_times": ["melt and quench of 2 cells with the learned potential PET-MAD, 64 runs (158 atoms): 2,067 to 6,569 s each on 4 vCPUs (AMD EPYC, Intel Xeon).", "r²SCAN relaxation, 126 runs (158 atoms): 96 to 869 s each on 16 vCPUs (AMD EPYC, Intel Xeon).", "HSE06 single point, 4 runs (158 atoms): 362 to 880 s each on 16 vCPUs (AMD EPYC, Intel Xeon)."]}